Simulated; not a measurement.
{"what": "the Sb 3d, Ge 2p, Si 2p and O 1s XPS lines at a defect", "defect": "a dangling bond on Si, backed by two Ge and one Si", "passivant": "Sb in place of the Si", "place": "0.6 Å into the Si₀.₇₅Ge₀.₂₅ from interface 4, the lower (001) face of Si₀.₇₅Ge₀.₂₅ under SiO₂", "stack": "HfO₂/SiO₂ on Si₀.₇₅Ge₀.₂₅(001)", "series": ["XPS lines: one dangling bond's passivants (at H116, a dangling bond on Si, backed by two Ge and one Si) in a stack of HfO₂/SiO₂ on Si₀.₇₅Ge₀.₂₅(001), by the passivant", "XPS lines: Sb in place of the Si on the dangling bonds in a stack of HfO₂/SiO₂ on Si₀.₇₅Ge₀.₂₅(001)"], "model": "The clean cell has 289 atoms and is 10.9 × 10.9 Å in the plane. It repeats 16 Å of Si₀.₇₅Ge₀.₂₅, 6 Å of amorphous SiO₂, 10 Å of amorphous HfO₂ and 6 Å of amorphous SiO₂, with no vacuum. The cell is a periodic stack of 16 Å of Si₀.₇₅Ge₀.₂₅(001), at Si's r²SCAN lattice in the plane, and 10 Å of amorphous HfO₂, of about 9.5 g/cm³, with 6 Å of amorphous SiO₂ between them on each side. The alloy is ordered, and its outermost plane on each face is all Si. The channel's two faces have 24 Si–O and 4 Si–H bonds, and 2 Si–Si between their own atoms. The film has just enough oxygen to close every shell. The learned potentials NEP89 and PET-MAD melted the film and cooled it over about 160 ps, with restraints that kept the faces' chosen bonds, the layers and a small dipole, and kept it from crystallising. It was chosen from several such quenches for a clean gap and a weak field in the channel, in r²SCAN, as HfO₂/SiO₂ on Si(001), whose elements were then changed. r²SCAN made and undid 12 defects in it, to let it settle, and relaxed its atoms and its period. A real interface has many local structures, and this is only one model.", "method": "XPS binding energies by ΔSCF in VASP 6.6.1, with plane waves to 420 eV and PAW potentials, in the screened hybrid HSE06, the meta-GGA r²SCAN and the GGA PBEsol, each self-consistent. A binding energy is the total energy with one core electron taken from one atom, less the ground state's, with the atoms held. The valence electrons relax about the hole. The hole is spherical and has no spin, and the other core electrons are frozen, so there are no multiplets, spin–orbit splittings, satellites or widths. The structures were relaxed beforehand in our DFT code's HSE06. The runs have the one k-point (¼, ¼, ¼). The electron leaves the cell, and the hole's periodic images are removed by this study's own solution of Komsa and Pasquarello's model, with the layers' calculated optical permittivities. That leaves a lone hole at its nearest interface, with the thick layer on each side going on for ever, and with any layer of under 8.5 Å between them as it is. No layer has free carriers. The defect has the lowest form that a search found near its site, from starts that were built by rule or proposed by learned potentials. It's named as it was built, and its bonds show what it became. Only a few of the added and near atoms have a hole. Most near ones were picked for a bond to an added atom or for the largest change of their potential in our DFT code, so they aren't typical. Each charge has the spin that a search for lower electronic states found in our DFT code, and keeps it with the hole. Of the charges that stayed at the defect, those given are up to three that HSE06 has lowest as the Fermi level crosses the gap of Si₀.₇₅Ge₀.₂₅, with the one at its top, and the neutral one of a bare O vacancy. None under −4 was tried, and those over +4 only for some impurities and added protons. The defect's own images are removed by that model too, with static permittivities, and its cell is lined up with the clean stack at the far atoms. The PAW files are Ge_d_GW, H, Hf_sv_GW, O, Sb_d_GW and Si_GW. VASP's warning from BRMIX comes once, as a charged cell's run starts from neutral atoms' densities, and is harmless there. Where mixing didn't settle, a run went on by direct minimisation, and any error from FEXCP is that first try's.", "known_errors": "Against measurements, this study's HSE06 values (r²SCAN's at metals) were off on average by 0.32 eV (28.4%) in 55 shifts of atoms at interfaces or defects (with the right sign in 50 of the 51 of 0.3 eV or more), 0.33 eV (12.1%) in 16 shifts between layers (with the right sign in 16 of the 16 of 0.3 eV or more) and 0.42 eV (42% of a typical shift of 1 eV) in 38 lines counted from another element's or from a metal's Fermi level. Our marks are 25% with nine right signs in ten for each of the first two groups, and 0.5 eV for the third. By those, the first misses. Without GeO₂'s values, whose miss led us to change Ge's PAW file, the first group was 0.29 eV (26.6%) off, and the first misses. 49 more measured values have no calculated one. A measured peak's assignment to a bonding is itself often inferred, and some were measured on another shell, as Ga's and Ge's 3d. Of the shifts in the first two groups, Ge's 5 were 0.70 eV (39%) off, too small; Si's 36 were 0.20 eV (10.8%) off; O's 12 were 0.50 eV (32.1%) off. As a test of the frozen core, HSE06's shifts between gas molecules were set against all-electron ΔSCF in PySCF: Sb 3d was, in one shift, 0.10 eV (3%) too large; Ge 2p was, on average over 4 shifts, 0.04 eV (1%) too large; Si 2p was, on average over 5 shifts, 0.26 eV (12%) too large; O 1s was, on average over 15 shifts, 0.02 eV (1%) off. In r²SCAN, a cell of twice the area moved six shifts in three clean stacks by up to 0.04 eV (4% of a shift of 1 eV), and a 4 × 4 mesh of k-points by up to 0.01. A shift between two layers includes this model's interface dipole. Its error can only be judged from the band offsets, which have the functional's own error too. In our DFT code's HSE06 its barrier for holes from amorphous HfO₂ into amorphous SiO₂, as a mean over its interfaces, is 0.54 eV (53%) under the median of 2 laboratories' measurements. Over this study's defects the size checks average 0.02, 0.03 and 0.07 eV at charges 0, ±1 and ±2 (about 9, 3 and 6% of the initial-state changes), though far-reaching forms have none. At ±3 and ±4, where few have one, the correction for the defect's images averages 0.4 eV (25%). No higher charge has one, so those are the least sure. ", "notes": ["A hole and its periodic images can pull an empty level under the filled ones, and the lowest state then has electrons in that level, which sudden photoemission need not put there. Where that happened or was likely, or the run didn't settle, the value is instead that of the state which direct minimisation reaches from the ground state's orbitals, with no empty bands, of which VASP warns. That is so in r²SCAN and PBEsol for O212 in the clean stack, O247 in the clean stack and O142 in the clean stack."], "conventions": "A shift is positive where the binding energy is higher, and counts from a layer's mean line in the clean stack: Ge 2p and Si 2p from that of the Si₀.₇₅Ge₀.₂₅ and O 1s from that of the amorphous SiO₂ between interfaces 1 and 2. A mean line is that of the layer's regular inner atoms, with their mean initial state and the mean screening of up to three of them. A shift's initial-state part is that of the core's Kohn–Sham level in the ground state, and its final-state part is the rest, which comes from how the hole is screened. Each binding energy is calculated as a difference from the same line in a gas, and put on an absolute scale by the measured Si 2p at 107.3 eV in SiH₄ (as given in Ozaki, arXiv:1607.05544, 2016) and O 1s at 539.9 eV in H₂O (as given in Huang, J. Chem. Theory Comput., 20, 7990, 2024). A shift uses no measured value. The valence edge of Si₀.₇₅Ge₀.₂₅ is its bulk's, at the layer's middle in the clean stack, in each functional's own bands, and a crystal's includes spin–orbit coupling. Its distance from this cell's last filled level is our DFT code's, with r²SCAN's for PBEsol. A measurement from the Fermi level is higher by that level's height over the edge. An IAO charge is an atom's charge in our DFT code's intrinsic atomic orbitals, in HSE06, without the hole. Atoms keep their numbers in the clean stack. A depth counts from the plane that divides two layers, which an interface's own atoms can lie on either side of. Interface 1 is the upper (001) face of Si₀.₇₅Ge₀.₂₅ under SiO₂. Interface 2 is the first interface of SiO₂ with HfO₂. Interface 3 is the second interface of SiO₂ with HfO₂. Interface 4 is the lower (001) face of Si₀.₇₅Ge₀.₂₅ under SiO₂. Added atoms follow the last. A change is an atom's binding energy with the defect, less its own in the clean stack. Places in Å count from the defect's centre, with z across the layers.", "mean_lines_of_the_clean_stack": [{"line": "Si 2p", "layer": "Si₀.₇₅Ge₀.₂₅", "inner_atoms": 48, "of_which_a_hole_counts_in_the_mean": 1, "shift_eV": "the zero", "Si 2p binding energy from the valence edge of Si₀.₇₅Ge₀.₂₅, eV": {"HSE06": 99.41, "r²SCAN": 99.54, "PBEsol": 99.83}, "standard_deviation_of_their_initial_state_shifts_in_PBEsol_eV": 0.08, "slope_of_the_layer's_initial_state_shifts_along_z_in_PBEsol_eV_per_nm": 0.04, "part of the line that is screening by the other layers, in the continuum model, eV": 0.02}, {"line": "Ge 2p", "layer": "Si₀.₇₅Ge₀.₂₅", "inner_atoms": 16, "of_which_a_hole_counts_in_the_mean": 1, "shift_eV": "the zero", "Ge 2p binding energy from the valence edge of Si₀.₇₅Ge₀.₂₅, less that of gaseous GeH₄ from the vacuum, eV": {"HSE06": -7.98, "r²SCAN": -7.84, "PBEsol": -7.61}, "standard_deviation_of_their_initial_state_shifts_in_PBEsol_eV": 0.04, "slope_of_the_layer's_initial_state_shifts_along_z_in_PBEsol_eV_per_nm": 0.04, "part of the line that is screening by the other layers, in the continuum model, eV": 0.02}, {"line": "Si 2p", "layer": "amorphous SiO₂ between interfaces 1 and 2", "inner_atoms": 9, "of_which_a_hole_counts_in_the_mean": 3, "shift_eV": {"HSE06": 3.74, "r²SCAN": 3.82, "PBEsol": 3.44}, "Si 2p binding energy from the valence edge of Si₀.₇₅Ge₀.₂₅, eV": {"HSE06": 103.14, "r²SCAN": 103.36, "PBEsol": 103.27}, "standard_deviation_of_their_initial_state_shifts_in_PBEsol_eV": 0.21, "slope_of_the_layer's_initial_state_shifts_along_z_in_PBEsol_eV_per_nm": -0.34, "part of the line that is screening by the other layers, in the continuum model, eV": -0.55}, {"line": "O 1s", "layer": "amorphous SiO₂ between interfaces 1 and 2", "inner_atoms": 14, "of_which_a_hole_counts_in_the_mean": 3, "shift_eV": "the zero", "O 1s binding energy from the valence edge of Si₀.₇₅Ge₀.₂₅, eV": {"HSE06": 532.23, "r²SCAN": 532.53, "PBEsol": 532.67}, "standard_deviation_of_their_initial_state_shifts_in_PBEsol_eV": 0.16, "slope_of_the_layer's_initial_state_shifts_along_z_in_PBEsol_eV_per_nm": -0.34, "part of the line that is screening by the other layers, in the continuum model, eV": -0.55}, {"line": "O 1s", "layer": "amorphous HfO₂", "inner_atoms": 27, "of_which_a_hole_counts_in_the_mean": 3, "shift_eV": {"HSE06": -1.34, "r²SCAN": -1.39, "PBEsol": -1.31}, "O 1s binding energy from the valence edge of Si₀.₇₅Ge₀.₂₅, eV": {"HSE06": 530.89, "r²SCAN": 531.14, "PBEsol": 531.36}, "standard_deviation_of_their_initial_state_shifts_in_PBEsol_eV": 0.23, "slope_of_the_layer's_initial_state_shifts_along_z_in_PBEsol_eV_per_nm": 0.02, "part of the line that is screening by the other layers, in the continuum model, eV": 0.01}, {"line": "Si 2p", "layer": "amorphous SiO₂ between interfaces 3 and 4", "inner_atoms": 8, "of_which_a_hole_counts_in_the_mean": 3, "shift_eV": {"HSE06": 3.93, "r²SCAN": 4.02, "PBEsol": 3.61}, "Si 2p binding energy from the valence edge of Si₀.₇₅Ge₀.₂₅, eV": {"HSE06": 103.34, "r²SCAN": 103.55, "PBEsol": 103.44}, "standard_deviation_of_their_initial_state_shifts_in_PBEsol_eV": 0.53, "slope_of_the_layer's_initial_state_shifts_along_z_in_PBEsol_eV_per_nm": -0.11, "part of the line that is screening by the other layers, in the continuum model, eV": -0.56}, {"line": "O 1s", "layer": "amorphous SiO₂ between interfaces 3 and 4", "inner_atoms": 16, "of_which_a_hole_counts_in_the_mean": 3, "shift_eV": {"HSE06": 0.05, "r²SCAN": 0.04, "PBEsol": 0.03}, "O 1s binding energy from the valence edge of Si₀.₇₅Ge₀.₂₅, eV": {"HSE06": 532.28, "r²SCAN": 532.57, "PBEsol": 532.7}, "standard_deviation_of_their_initial_state_shifts_in_PBEsol_eV": 0.33, "slope_of_the_layer's_initial_state_shifts_along_z_in_PBEsol_eV_per_nm": -0.11, "part of the line that is screening by the other layers, in the continuum model, eV": -0.55}], "the_same_atoms_in_the_clean_stack": [{"atom": "Ge9", "place": "1.9 Å into the Si₀.₇₅Ge₀.₂₅ from interface 4", "bonds_angstrom": {"Si1": 2.328, "Si22": 2.353, "Si6": 2.362, "Ge17": 2.422}, "iao_charge": -0.17, "Ge 2p shift, eV": {"HSE06": -0.17, "r²SCAN": -0.16, "PBEsol": -0.15}, "parts_of_PBEsol's_shift_eV": {"initial_state": -0.19, "final_state": 0.04}}, {"atom": "Si5", "place": "0.6 Å into the Si₀.₇₅Ge₀.₂₅ from interface 4", "bonds_angstrom": {"O115": 1.643, "Si14": 2.323, "Si13": 2.35, "Si6": 2.405}, "iao_charge": 0.58, "Si 2p shift, eV": {"HSE06": 0.93, "r²SCAN": 0.93, "PBEsol": 0.83}, "parts_of_PBEsol's_shift_eV": {"initial_state": 0.45, "final_state": 0.38}}, {"atom": "O276", "place": "2.8 Å into the amorphous SiO₂ from interface 4", "bonds_angstrom": {"Si131": 1.657, "Si243": 1.665}, "bond_angles_degrees": [165], "iao_charge": -0.89, "O 1s shift, eV": {"HSE06": 0.51, "r²SCAN": 0.5, "PBEsol": 0.47}, "parts_of_PBEsol's_shift_eV": {"initial_state": 0.72, "final_state": -0.25}}], "with_the_defect": [{"charge": "0", "net_spin_moment_mu_B": 0, "Fermi levels at which our DFT code's HSE06 has it lowest of the charges that stayed at the defect, in eV over the valence edge of Si₀.₇₅Ge₀.₂₅ where that layer comes nearest, in a gap of 0.91 eV": [0.0, 0.91], "place": "0.2 Å into the Si₀.₇₅Ge₀.₂₅ from interface 4", "new_bonds_angstrom": {"Si5–Sb290": 2.63, "Ge9–Sb290": 2.6, "Ge16–Sb290": 2.59}, "atoms_with_a_hole": [{"atom": "Sb290", "which": "added", "place": "0.2 Å into the Si₀.₇₅Ge₀.₂₅ from interface 4", "bonds_angstrom": {"Ge16": 2.593, "Ge9": 2.596, "Si5": 2.628}, "bond_angles_degrees": [94, 95, 98], "iao_charge": 0.07, "Sb 3d binding energy from the valence edge of Si₀.₇₅Ge₀.₂₅, less that of gaseous SbH₃ from the vacuum, eV": {"HSE06": -8.07, "r²SCAN": -7.88, "PBEsol": -7.67}}, {"atom": "Ge9", "which": "bonded to the added Sb", "place": "1.9 Å into the Si₀.₇₅Ge₀.₂₅ from interface 4", "bonds_angstrom": {"Si1": 2.33, "Si22": 2.347, "Ge17": 2.417, "Sb290": 2.596}, "iao_charge": -0.17, "Ge 2p shift, eV": {"HSE06": -0.1, "r²SCAN": -0.1, "PBEsol": -0.09}, "parts_of_PBEsol's_shift_eV": {"initial_state": -0.1, "final_state": 0.01}, "change_eV": {"HSE06": 0.07, "r²SCAN": 0.06, "PBEsol": 0.06}, "parts_of_PBEsol's_change_eV": {"initial_state": 0.09, "final_state": -0.03}}, {"atom": "Si5", "which": "bonded to the added Sb", "place": "0.6 Å into the Si₀.₇₅Ge₀.₂₅ from interface 4", "bonds_angstrom": {"O115": 1.645, "Si14": 2.32, "Si13": 2.346, "Sb290": 2.628}, "iao_charge": 0.57, "Si 2p shift, eV": {"HSE06": 0.91, "r²SCAN": 0.92, "PBEsol": 0.82}, "parts_of_PBEsol's_shift_eV": {"initial_state": 0.52, "final_state": 0.3}, "change_eV": {"HSE06": -0.01, "r²SCAN": -0.01, "PBEsol": -0.01}, "parts_of_PBEsol's_change_eV": {"initial_state": 0.07, "final_state": -0.08}}, {"atom": "O276", "which": "3.3 Å from the defect's centre", "place": "2.8 Å into the amorphous SiO₂ from interface 4", "bonds_angstrom": {"Si131": 1.659, "Si243": 1.665}, "bond_angles_degrees": [166], "iao_charge": -0.89, "O 1s shift, eV": {"HSE06": 0.37, "r²SCAN": 0.35, "PBEsol": 0.33}, "parts_of_PBEsol's_shift_eV": {"initial_state": 0.72, "final_state": -0.39}, "change_eV": {"HSE06": -0.15, "r²SCAN": -0.14, "PBEsol": -0.14}, "parts_of_PBEsol's_change_eV": {"initial_state": -0.01, "final_state": -0.13}}], "near_atoms_angstrom": {"Sb290": [0.0, 0.0, 0.0], "Ge16": [-0.96, 1.73, 1.68], "Ge9": [1.74, -0.95, 1.68], "Si5": [-1.76, -1.91, 0.38], "O276": [1.2, -0.46, -3.06], "O213": [-0.7, 1.58, -2.87], "O161": [-1.53, -0.84, -2.88], "Si131": [-0.33, 0.09, -3.39], "O111": [2.46, -2.07, -1.22], "O115": [-2.23, -2.56, -1.06], "O117": [-2.42, 2.65, -1.14], "Si1": [3.26, -1.95, 0.23], "Si21": [-2.34, 0.39, 3.03], "Si7": [-2.04, 3.3, 0.31], "Si22": [0.51, -2.4, 3.06], "Si243": [2.53, -1.38, -2.68], "Si13": [-3.57, -0.92, 1.5]}, "PBEsol's initial-state changes of the near atoms' lines, with no hole, eV": {"Ge16 2p": 0.08, "Ge9 2p": 0.09, "Si5 2p": 0.07, "O276 1s": -0.01, "O213 1s": 0.01, "O161 1s": 0.02, "Si131 2p": 0.04, "O111 1s": 0.03, "O115 1s": 0.01, "O117 1s": 0.03, "Si1 2p": -0.02, "Si21 2p": 0.01, "Si7 2p": -0.02, "Si22 2p": 0.02, "Si243 2p": 0.01, "Si13 2p": 0.01}}], "agreement_of_the_functionals_on_the_changes": {"margin": 0.1, "all methods": {"on_each_atom's_sign": {"agree": 1, "disagree": 0, "too_close_to_tell": 2}, "on_each_pair's_order": {"agree": 2, "disagree": 0, "too_close_to_tell": 1}}, "r²SCAN against HSE06": {"on_each_atom's_sign": {"agree": 1, "disagree": 0, "too_close_to_tell": 2}, "on_each_pair's_order": {"agree": 2, "disagree": 0, "too_close_to_tell": 1}, "mean_difference": 0.0, "mean_absolute_difference_as_percent_of_the_mean_size": null, "mean_absolute_difference_in_changes_between_atoms_as_percent_of_their_mean_size": 9.1}, "PBEsol against HSE06": {"on_each_atom's_sign": {"agree": 1, "disagree": 0, "too_close_to_tell": 2}, "on_each_pair's_order": {"agree": 2, "disagree": 0, "too_close_to_tell": 1}, "mean_difference": 0.0, "mean_absolute_difference_as_percent_of_the_mean_size": null, "mean_absolute_difference_in_changes_between_atoms_as_percent_of_their_mean_size": 9.1}}, "median minutes for one hole on 32 CPUs, with each functional starting from the last one's orbitals": {"PBEsol": 13.9, "r²SCAN": 13.1, "HSE06": 82.7}, "run_times": ["single points of the ground state in VASP, in PBEsol, then r²SCAN, then HSE06, 2 runs (288 to 289 atoms): 5,301 to 9,712 s each on 32 vCPUs (AMD EPYC).", "single points with a core hole in VASP, in PBEsol, then r²SCAN, then HSE06, 24 runs (288 to 289 atoms): 3,864 to 10,759 s each on 32 vCPUs (AMD EPYC, Intel Xeon).", "single points with a core hole and no empty bands in VASP, from PBEsol's ground state, in PBEsol, then r²SCAN, 3 runs (289 atoms): 1,570 to 3,064 s each on 32 vCPUs (AMD EPYC, Intel Xeon)."]}